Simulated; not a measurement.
{"material": "anatase TiO₂, as a (101) film at −1% biaxial strain", "wanted": "its permittivity, soft modes and gap, as a capacitor's dielectric", "series": ["anatase TiO₂, as a (hkl) film at −1% biaxial strain: the film's plane changes", "anatase TiO₂, as a (101) film under biaxial strain: the strain changes"], "method": "Plane-wave PAW DFT in VASP 6.6.1 (a patched build, r10), at 0 K and without spin, in a neutral periodic cell, Ti₈O₁₆. It has a cutoff of 600 eV, mostly the GW potentials, a correction for Pulay stress, and 8 k-points, moved a quarter of a step off Γ. The learned potential PET-MAD searched for distortions from 33 shaken starts, and PBEsol relaxed its lowest minimum. Each functional relaxed the atoms and the lattice itself, and went on downhill wherever a vibration at Γ was unstable, alone or with a strain, whose stiffness was taken from the learned potential. So only distortions with this cell's period were tried. The film is a bulk cell with no surfaces, which can stretch and shear out of its plane. Its strain is counted from the stress-free cell's lattice in the same functional, made tetragonal at its own volume, and is positive in tension. Force constants are by central differences: along all 69 directions in PBEsol, and along the soft and polar ones (15 in r²SCAN+rVV10 and 15 in the LDA) in the others, with PBEsol's between the rest. Optical permittivities and Born charges are by perturbation theory, which VASP doesn't have for meta-GGAs. So each permittivity that is labelled r²SCAN+rVV10 has that functional's structure and forces, but PBEsol's optical part and Born charges on that structure. For fields of 1 MV/cm, the atoms are relaxed at fixed strain under the field's forces on their zero-field Born charges, with the symmetry that the field leaves. Gaps are on a finer mesh through Γ. A hybrid's is for the r²SCAN+rVV10 structure, as PBEsol's gap there plus the hybrid's change from it on a coarse mesh. The dielectric-dependent hybrid is PBE0 with its share of exact exchange set to 1 over PBEsol's mean optical permittivity there.", "definitions": "Permittivities are relative and at fixed strain, for one domain with classical ions at 0 K, and have no part from moving walls, hopping defects or carriers. a, b and c are the conventional axes of the ideal anatase structure, as this cell deforms them. Where it shears them, values along a, b and c are along the three perpendicular directions that lie nearest to them. A mean is a third of the trace. A numerical range is for every force constant being 0.1 eV/Å² stiffer or softer, and a permittivity is given as over a value where a direction that carries a dipole is too flat to resolve. The permittivity between two fields is the change in electric displacement over the change in field, each applied to the relaxed cell. An axis's soft mode is the lowest transverse vibration that gives at least a tenth of the ions' permittivity along it, or else the one that gives most. Where several give about a tenth, a slight change in the forces can change which that is. Even with no strain, a film's plane can split equal vibrations, and so their share. A negative frequency is an imaginary one. A polar distortion is one that allows a polarisation which the ions on their ideal sites wouldn't, and may be only a dopant's off-centring. Shifts are from the nearest ideal sites, less the anions' mean shift. Their polarisation has no part from the electrons, and includes that of the atoms that move around a dopant or vacancy, which isn't ferroelectricity. Space groups hold within 0.012 Å, and coordinations are Hoppe's effective ones. A cell's framework is the bonds of the cations on Ti's sites, up to 1.3 times each one's mean length. The cell counts as its phase while it keeps most of the ideal framework's bonds, gains few others, and keeps roughly its shape, so it may be tilted, distorted, or rebuilt around a dopant.", "known_errors": ["Against measurements, where the first method is judged by marks that were set beforehand. In these checks alone, a cell with any polar distortion counts as having a 1/ε of 0, since none of the measured crystals is ferroelectric.", "1/ε of rutile, anatase, SnO₂ and GeO₂ at room temperature, in r²SCAN+rVV10, PBEsol and the LDA: 7 values are off by a mean 27%, 31% and 21%, or with signs −23%, −31% and −19% (mark 20%). That misses.", "1/ε of rutile, titanates and BaZrO₃ under 50 K, in r²SCAN+rVV10, PBEsol and the LDA: 6 values are off by a mean 32%, 49% and 31%, or with signs −27%, −49% and −2.7% (mark 20%). That misses.", "1/ε between undoped oxides or their axes, in r²SCAN+rVV10, PBEsol and the LDA: 20 changes are off by 23%, 24% and 26% of their mean size (mark 50%); the sign is right in 20, 20 and 20 of 20 (mark 80%). That passes. Scored again afterwards, with each polar cell's own permittivity: 20 changes are off by 24%, 26% and 26% of their mean size; the sign is right in 20, 19 and 20 of 20.", "Anatase's soft mode under strain, with no measurement on strained rutile, in r²SCAN+rVV10, PBEsol and the LDA: 3 changes are off by 113%, 121% and 62% of their mean size (mark 50%); the sign is right in 3, 3 and 3 of 3 (mark 100%). That misses.", "SrTiO₃'s permittivity between ±1 MV/cm at room temperature, from a fit that is probably extrapolated, and which of two directions in rutile a field lowers more, in r²SCAN+rVV10, PBEsol and the LDA: 1 value is off by 39%, 54% and 17%, or with signs 39%, 54% and 17% (mark 30%); the sign is right in 1, 1 and 1 of 1 (mark 100%). That misses.", "Undoped oxides' soft modes at room temperature, in r²SCAN+rVV10, PBEsol and the LDA: 11 values are off by a mean 17%, 27% and 15%, or with signs −14%, −27% and −9% (mark 15%). That misses.", "Lattice constants from rutile to RuO₂, IrO₂ and SnO₂, in r²SCAN+rVV10, PBEsol and the LDA: 6 changes are off by 10%, 17% and 16% of their mean size (mark 20%); the sign is right in 6, 6 and 6 of 6 (mark 100%). That passes.", "Undoped oxides' lattice constants at room temperature, in r²SCAN+rVV10, PBEsol and the LDA: 12 values are off by a mean 0.2%, 0.3% and 1.2%, or with signs −0.2%, −0.3% and −1.2% (mark 0.5%). That passes.", "Undoped oxides' optical permittivity, which for the first method is PBEsol's on its structure, in r²SCAN+rVV10, PBEsol and the LDA: 7 values are off by a mean 15%, 16% and 15%, or with signs 15%, 16% and 15% (mark 10%). That misses.", "Undoped oxides' gaps, mostly optical ones, in HSE06, the dielectric-dependent hybrid, r²SCAN+rVV10, PBEsol and the LDA: 18 values are off by a mean 8%, 6%, 29%, 42% and 40%, or with signs −2.6%, 3.0%, −29%, −42% and −40% (mark 10%); 11 changes are off by 38%, 20%, 38%, 48% and 43% of their mean size (mark 50%); the sign is right in 10, 11, 10, 9 and 10 of 11 (mark 80%). That passes.", "A ferroelectric cell's permittivity is that of one frozen domain. So a dopant or strain that makes it more polar can lower it here, and yet raise it at room temperature, by bringing the Curie point nearer. No such permittivity has a check against measurements.", "A finer k-mesh moved a soft mode's force constant by up to 0.1 eV/Å² in rutile, anatase and SrTiO₃, which is about 3% of a permittivity of 100, and 30% of one of 1,000. Equivalent axes can differ by as much. Four cases were repeated whole on finer meshes, which moved their gaps by under 1%.", "In the first 63 repeats in Quantum ESPRESSO, with other potentials, PBEsol's 1/ε differed by a median 3%. Soft crystals differed more: KTaO₃'s permittivity was about 330 here and 2,500 there, and BaO's 109 and 75.", "The learned potential slightly favours polar forms. Of the first 135 cells that were searched again from another seed, two ended lower, by 1 and 4 meV per formula unit. "], "static_permittivity_normal_to_the_film": {"r²SCAN+rVV10": 58.7, "PBEsol": 65.0, "LDA": 55.0}, "static_permittivity_along_a_b_c": {"r²SCAN+rVV10": [61.0, 48.6, 26.9], "PBEsol": [67.7, 52.3, 28.6], "LDA": [57.1, 45.4, 26.6]}, "mean_static_permittivity": {"r²SCAN+rVV10": 45.5, "PBEsol": 49.5, "LDA": 43.0}, "optical_permittivity_along_a_b_c": {"PBEsol on the r²SCAN+rVV10 structure": [6.77, 6.97, 6.25], "PBEsol": [6.75, 6.95, 6.24], "LDA": [6.8, 6.99, 6.25]}, "normal to the film": {"static_permittivity's_numerical_range": {"r²SCAN+rVV10": [57.9, 59.5], "PBEsol": [63.9, 66.1], "LDA": [54.3, 55.8]}, "permittivity_between_fields_of_±1_MV_per_cm": {"r²SCAN+rVV10": 58.3, "PBEsol": 64.4, "LDA": 54.7}, "polarisation_gained_in_each_field_uC_per_cm2": {"r²SCAN+rVV10": [5.07, 5.07], "PBEsol": [5.62, 5.62], "LDA": [4.75, 4.75]}, "energy_stored_in_each_field_J_per_cm3": {"r²SCAN+rVV10": [2.52, 2.52], "PBEsol": [2.78, 2.78], "LDA": [2.36, 2.36]}}, "soft_mode_along_a_b_c_per_cm": {"r²SCAN+rVV10": [226, 261, 348], "PBEsol": [211, 247, 334], "LDA": [225, 258, 354]}, "its_share_of_the_ions'_permittivity": {"r²SCAN+rVV10": [0.84, 0.75, 0.99], "PBEsol": [0.84, 0.74, 0.99], "LDA": [0.79, 0.68, 0.99]}, "the_cell's_lowest_and_highest_optical_vibration_per_cm": {"PBEsol": [62, 818]}, "gap_eV": {"r²SCAN+rVV10": 2.54, "PBEsol": 2.14, "LDA": 2.11, "HSE06": 3.69, "dielectric-dependent hybrid": 3.5}, "dielectric-dependent_hybrid's_share_of_exact_exchange": 0.15, "space_group": {"r²SCAN+rVV10": "C2/m", "PBEsol": "C2/m", "LDA": "C2/m"}, "a_b_c_A": {"r²SCAN+rVV10": [3.797, 3.737, 9.474], "PBEsol": [3.793, 3.732, 9.498], "LDA": [3.764, 3.705, 9.411]}, "angles_deg": {"r²SCAN+rVV10": [90.0, 89.0, 90.0], "PBEsol": [90.0, 89.0, 90.0], "LDA": [90.0, 89.0, 90.0]}, "volume_per_formula_unit_A3": {"r²SCAN+rVV10": 33.61, "PBEsol": 33.61, "LDA": 32.8}, "mean_polar_shift_of_Ti_along_a_b_c_A": {"r²SCAN+rVV10": [0.0, 0.0, 0.0], "PBEsol": [0.0, 0.0, 0.0], "LDA": [0.0, 0.0, 0.0]}, "as_a_film": {"normal_along_a_b_c": [0.93, 0.0, 0.37], "mean_stress_in_the_plane_GPa": {"r²SCAN+rVV10": -3.0, "PBEsol": -2.8, "LDA": -3.0}, "energy_over_the_stress-free_cell_meV_per_formula_unit": {"r²SCAN+rVV10": 6.3, "PBEsol": 6.1, "LDA": 6.1}}, "what_explains_them_in_r²SCAN+rVV10": {"by_element": {"Ti": {"mean_bond_A": 1.939, "shortest_bond_A": 1.912, "coordination": 6.0, "largest_shift_A": 0.03, "mean_PBEsol_born_charge_along_a_b_c_e": [6.45, 6.68, 5.71]}, "O": {"largest_shift_A": 0.02, "mean_PBEsol_born_charge_along_a_b_c_e": [-3.23, -3.34, -2.85]}}, "framework's_bonds": {"ideal": 48, "lost": 0, "new": 0}, "valence_edge": {"over_the_mean_potential_at_the_oxygen_cores_eV": 122.3, "elements'_shares": {"O": 0.97}}, "conduction_edge": {"over_the_mean_potential_at_the_oxygen_cores_eV": 124.85, "elements'_shares": {"Ti": 0.98}}}, "changes": {"from": "anatase TiO₂, as a (101) film at 0% biaxial strain", "1000 over the static permittivity normal to the film": {"r²SCAN+rVV10": -1.6, "PBEsol": -1.6, "LDA": -1.9, "methods_agree_on_the_sign": "yes"}, "1000 over the mean static permittivity": {"r²SCAN+rVV10": 1.0, "PBEsol": 0.9, "LDA": 0.8, "methods_agree_on_the_sign": "yes"}, "the permittivity between fields of ±1 MV/cm normal to the film": {"r²SCAN+rVV10": 4.9, "PBEsol": 6.1, "LDA": 5.1, "methods_agree_on_the_sign": "yes"}, "the gap, in eV": {"r²SCAN+rVV10": -0.01, "PBEsol": 0.0, "LDA": 0.0, "HSE06": 0.0, "dielectric-dependent hybrid": 0.0, "methods_agree_on_the_sign": "too close to tell"}}, "r²SCAN+rVV10_structure": {"cell_A": [[3.797, 3.737, 0.041], [3.797, -3.737, 0.041], [-0.06, 0.0, -9.474]], "fractional_positions": {"Ti": "0.9969 0.4969 0.5016; 0.4969 0.9969 0.5016; 0.2531 0.2531 0.2484; 0.9969 0.9969 0.0016; 0.2531 0.7531 0.7484; 0.7531 0.2531 0.7484; 0.7531 0.7531 0.2484; 0.4969 0.4969 0.0016", "O": "0.0031 0.5031 0.2913; 0.0015 0.5015 0.7086; 0.0031 0.0031 0.7913; 0.5031 0.0031 0.2913; 0.2485 0.2485 0.0414; 0.2469 0.2469 0.4587; 0.5015 0.0015 0.7086; 0.0015 0.0015 0.2086; 0.2485 0.7485 0.5414; 0.2469 0.7469 0.9587; 0.5031 0.5031 0.7913; 0.7485 0.2485 0.5414; 0.7485 0.7485 0.0414; 0.7469 0.7469 0.4587; 0.7469 0.2469 0.9587; 0.5015 0.5015 0.2086"}}, "run_times": ["a search with the learned potential PET-MAD, 2 runs (24 atoms): 47 to 60 s each on 16 vCPUs (AMD EPYC).", "PBEsol relaxation in VASP, 4 runs (24 atoms): 102 to 194 s each on 16 vCPUs (AMD EPYC, Intel Xeon).", "PBEsol forces on displaced atoms in VASP, 2 runs (24 atoms): 558 to 762 s each on 16 vCPUs (AMD EPYC).", "r²SCAN+rVV10 relaxation in VASP, 2 runs (24 atoms): 640 to 823 s each on 16 vCPUs (AMD EPYC, Intel Xeon).", "PBEsol permittivity and Born charges by perturbation theory in VASP, 3 runs (24 atoms): 599 to 895 s each on 16 vCPUs (AMD EPYC, Intel Xeon).", "r²SCAN+rVV10 forces on displaced atoms in VASP, 3 runs (24 atoms): 640 to 898 s each on 16 vCPUs (AMD EPYC).", "r²SCAN+rVV10 relaxation under constant forces in VASP (24 atoms): 646 s on 16 vCPUs (AMD EPYC).", "r²SCAN+rVV10 levels on a fine mesh in VASP (24 atoms): 450 s on 16 vCPUs (Intel Xeon).", "PBEsol relaxation under constant forces in VASP (24 atoms): 173 s on 16 vCPUs (AMD EPYC).", "PBEsol levels on a fine mesh in VASP, 3 runs (24 atoms): 177 to 274 s each on 16 vCPUs (AMD EPYC, Intel Xeon).", "LDA relaxation in VASP, 2 runs (24 atoms): 190 to 267 s each on 16 vCPUs (AMD EPYC, Intel Xeon).", "LDA forces on displaced atoms in VASP, 2 runs (24 atoms): 302 to 389 s each on 16 vCPUs (AMD EPYC).", "LDA permittivity and Born charges by perturbation theory in VASP (24 atoms): 559 s on 16 vCPUs (Intel Xeon).", "LDA relaxation under constant forces in VASP (24 atoms): 133 s on 16 vCPUs (AMD EPYC).", "LDA levels on a fine mesh in VASP (24 atoms): 131 s on 16 vCPUs (Intel Xeon).", "HSE06 single point in VASP, 2 runs (24 atoms): 485 to 651 s each on 32 vCPUs (AMD EPYC).", "dielectric-dependent hybrid single point in VASP (24 atoms): 427 s on 32 vCPUs (AMD EPYC)."]}